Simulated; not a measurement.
{"formula": "YIrF6", "space_group": "R-3", "property": "refractive index and optical absorption", "method": {"name": "r²SCAN by independent particles, moved to HSE06's gap, without excitons, local fields, phonons or spin–orbit coupling", "program": "dft", "known_error": "In our tests on 54 crystals with direct gaps over 1.2 eV, it missed the refractive index measured below the gap by 3% on average, while Abbe numbers were about a quarter too high, and absorption near the edge was often only half the measured."}, "notes": ["If p, d or f levels of Ir form a band edge, spin–orbit coupling mixes them, which can brighten a weak or forbidden transition, though not one that parity forbids.", "If this gap lies between the filled and the empty d levels of Ir, excitations within that shell can absorb light far below it.", "The onsets share the error of HSE06's gap. We have no test on such crystals, and in our tests on nine compounds of Pd, Pt or Ir without moments, none an oxide, fluoride or chloride, HSE06 missed the measured gap by 0.3 eV on average, either way.", "Coordinates of k are in the reciprocal axes of the conventional cell.", "The remaining notes are on the crystal's structure and ground state.", "In our tests on compounds of Rh, Ir, Pd, Pt or Au with oxygen or a halogen, the gap in r²SCAN was typically 30 to 50% narrower than HSE06's, which may itself be too wide.", "With spin–orbit coupling a gap in r²SCAN is usually too narrow, so it needn't be nearer the real one than the gap without."], "caution": "Some of these results are doubtful; see the notes after them.", "values": {"refractive_index_at_long_wavelengths": 1.57, "electronic_permittivity": 2.45, "refractive_index_at_589_nm": 1.58, "refractive_index_at_589_nm_by_polarisation": {"across c": 1.57, "along c": 1.59}, "birefringence_at_long_wavelengths": 0.019, "birefringence_at_589_nm": 0.021, "abbe_number": 63, "onset_of_direct_absorption_at_1_per_μm_eV": 4.63, "onset_above_band_gap_eV": 0.13, "onset_of_direct_absorption_at_10_per_μm_eV": 7.2, "direct_absorption_at_589_nm_per_μm": 0, "efficiency_of_an_ideal_solar_cell_0.5_μm_thick_by_direct_absorption_percent": 0.0}, "structure": {"cell": {"a": 5.279, "c": 14.838}, "sites": [["Y", "3a", 0, 0, 0], ["Ir", "3b", 0, 0, 0.5], ["F", "18f", 0.0193, 0.3719, 0.2474]], "relaxed_in": "r²SCAN", "starting_structure": "a calculated one from the Alexandria database"}, "ground_state": {"method": "r²SCAN", "program": "dft", "energy_above_hull_meV_per_atom": 73, "magnetic_order": "none"}, "notes_on_the_results": {"notes": ["Every transition is moved up by 1.65 eV, which makes the least direct gap 4.56 eV, as in HSE06. The band gap in HSE06 is 4.50 eV, and without phonons nothing is absorbed between the two.", "The transition across r²SCAN's least direct gap, at the zone-boundary point k = (0, 0.5, 1), is forbidden or nearly so: its Kane energy 2|p|²/m is under 0.01 eV. No transition at that point up to 3.0 eV higher has a mean Kane energy of 1 eV.", "The polarisations' onsets lie close together: their spread, from where one reaches 1 per μm to where all do, is 0.07 eV.", "Up to 12 eV, the mean ε₂, smoothed by 0.1 eV, has peaks of 0.24 at 4.9 eV, 1.7 at 7.4 eV, 2.1 at 9.3 eV and 5.6 at 10.2 eV.", "Spin–orbit coupling, which is left out, narrows the least direct gap by 0.29 eV, and may move the onsets by as much."]}, "run_times": {"this_property": ["HSE06 single point with band energies (8 atoms, 98 k-points, bands at 3 k-points): 15 s on 16 vCPUs (AMD EPYC).", "r²SCAN single point with independent-particle optics (8 atoms, 162 k-points, 81-point k-mesh for the optics, 71 bands, k·p interpolation between the k-points): 31 s on 4 vCPUs (AMD EPYC).", "r²SCAN single point with independent-particle optics (8 atoms, 162 k-points, 1 k-point for the optics, 24 empty bands): 7 s on 4 vCPUs (AMD EPYC).", "Together these used 6.5 vCPU-minutes."]}}